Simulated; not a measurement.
{"formula": "CaMg8Ga4", "space_group": "I4/mmm", "property": "plasma frequency and Fermi velocity", "method": {"name": "r²SCAN", "program": "The DFT code and BoltzTraP2 26.3.1", "known_error": "In our tests on 28 metals, its plasma frequencies missed the measured ones by 13% in the median and were mostly too high, most of all in the magnets Fe and FeSn, at 1.7 and 2.6 times the measured."}, "notes": ["BoltzTraP2 interpolated the bands from 9979 irreducible k-points. The sums over the Fermi surface are at 300 K, without spin–orbit coupling. The plasma frequency is Drude's, unscreened. All electrons are taken to have one mean free path λ, which isn't calculated. Correlations that make electrons heavier are left out."], "values": {"plasma_frequency_eV": 5.74, "rms_fermi_velocity_1e5_m_per_s": 8.52, "resistivity_times_mean_free_path_1e-16_ohm_m2": 14.0, "lowest_plasma_frequency_eV": 4.7, "highest_plasma_frequency_eV": 7.4, "resistivity_times_mean_free_path_along_best_axis_1e-16_ohm_m2": 9.82, "resistivity_times_mean_free_path_along_worst_axis_1e-16_ohm_m2": 17.7}, "structure": {"cell": {"a": 9.778, "c": 5.684}, "sites": [["Ca", "2a", 0, 0, 0], ["Mg", "8i", 0.3492, 0, 0], ["Mg", "8j", 0.2838, 0.5, 0], ["Ga", "8f", 0.25, 0.25, 0.25]], "relaxed_in": "r²SCAN", "starting_structure": "a calculated one from the Alexandria database"}, "ground_state": {"method": "r²SCAN", "program": "dft", "energy_above_hull_meV_per_atom": 46, "magnetic_order": "none"}, "notes_on_the_results": {"notes": ["The plasma frequency is 4.70 eV in the ab plane and 7.40 along c, with a root mean square of 5.74. On their own k-mesh, these sums have 0.36 states per eV and atom at the Fermi level.", "The resistivity times λ is 17.7 × 10⁻¹⁶ Ω m² in the ab plane and 9.82 along c, with a harmonic mean of 14.0."]}, "run_times": {"this_property": ["r²SCAN single point with band energies (13 atoms, 160 k-points, bands at 36 k-points): 23 s on 4 vCPUs (AMD EPYC).", "r²SCAN single point with band energies, 17 runs (13 atoms, 160 k-points): from 11 s (bands at 84 k-points) to 59 s (bands at 1,767 k-points) on 16 vCPUs (AMD EPYC), summing to 9.6 min.", "BoltzTraP2, band interpolation and Boltzmann transport, 5 runs (13 atoms, 7 bands): from 9 s (36 irreducible k-points) to 29 s (1,269 irreducible k-points) on 4 vCPUs (AMD EPYC), summing to 72 s.", "BoltzTraP2, band interpolation and Boltzmann transport, 2 runs (13 atoms, 7 bands): 1.8 min (3,534 irreducible k-points) and 10 min (9,979 irreducible k-points) on 32 vCPUs (AMD EPYC).", "Together these used 9.1 vCPU-hours."]}}